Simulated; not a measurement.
{"material": "amorphous Dy₀.₇Ta₀.₃O₁.₃₁N₀.₃₃ on 4H-SiC", "family": "amorphous insulators on GaN and silicon carbide", "design": {"channel": "4H-SiC", "host": "Dy", "guest": "Ta", "share": 0.3, "nitrogen": 0.2}, "what": "one cell of amorphous Dy₀.₇Ta₀.₃O₁.₃₁N₀.₃₃", "formula": "Dy26Ta11N11O50", "method": "Quenched from the melt with the learned potential PET-MAD, which also gave the vibrations, and relaxed with its cell in r²SCAN (our DFT code). The gap with vibrations is from one snapshot, so its difference from the gap at rest is noisy. A gap is at Γ. It passes over one filled level for every 20 anions, and up to as many empty ones that are spread over fewer than ten atoms. The optical permittivity is from r²SCAN in VASP.", "check_against_measurements": {"summary": "Barriers for holes were compared with 18 photoemission values from three groups, mostly of simple oxides on GaN. A change of insulator within one group's values was 0.63 eV off, against 1.03 eV for predicting no change, but among the metal oxides alone it was hardly better than predicting no change. Barriers for electrons failed the same check (1.6 eV off, no better than no change), and oxynitrides, the interface's own dipole and the other properties are unchecked.", "properties": {"barrier for holes": {"bar": "missed, with an error in a change of 0.63 eV, where 0.5 was allowed and predicting no change gives 1.03", "least_change_taken_as_resolved": "0.65 eV"}}, "failed": {"barrier for electrons": "an error in a change of 1.63 eV, against a bar of 0.50 and 1.60 for predicting no change"}}, "known_limit": "Against 12 measured cases on GaN and SiC, ten of this method's conduction edges were within about 0.8 eV, as often high as low. MgO's was about 3 eV too low, and that of an oxide of Al and Ti 1.5 eV too high. So a change in the barrier for electrons between insulators was no better than predicting none. Where our DFT code holds a lanthanide's 4f shell in the core, it uses pslibrary's PAW files with an added f projector. That projector was set by agreement with VASP, so a repeat in VASP isn't wholly independent.", "caveats": ["The learned potential treated Dy as Y. DFT has Dy with its 4f shell in the core, so the edges leave out any 4f levels.", "By our own rule, a cell is partly crystallised if its cations' strongest Bragg peak is over half a perfect crystal's. Glassy ones have 0.15 to 0.4 of it, and some lie between.", "The hybrid's gaps of these glasses can miss those of real films by about 2 eV either way. Silica's is 9.9 eV against a measured 8.9 (Afanas'ev and Stesmans, 2000), and MgO's barriers on GaN are 2.3 eV for holes and 0.1 for electrons, against a measured 1.2 and 2.8 (Supardan and colleagues, 2019)."], "quench_ps": 13.8, "partly_crystallised": false, "density_g_cm3": 8.251, "optical_permittivity_zz": 4.323, "gap_ev": {"r2scan": 3.542, "hse06": 4.397, "dielectric_dependent_pbe0": 4.999, "dielectric_dependent_pbe0_with_vibrations": 4.724}, "cations": {"Dy": {"anions_around": 6.462, "median_bond_angstrom": 2.308}, "Ta": {"anions_around": 5.364, "median_bond_angstrom": 1.979}}, "largest_force_left_ev_angstrom": 0.044, "structure_from_learned_potential": {"lattice_angstrom": [[11.316, 0.0, 0.0], [0.0, 11.316, 0.0], [0.0, 0.0, 11.316]], "sites_fractional": [["Dy", 0.4714, 0.9168, 0.732], ["O", 0.9386, 0.5706, 0.357], ["N", 0.8496, 0.635, 0.7398], ["Ta", 0.521, 0.9347, 0.4661], ["Dy", 0.0535, 0.0665, 0.7128], ["Dy", 0.8213, 0.3965, 0.3111], ["Ta", 0.9149, 0.308, 0.7198], ["Dy", 0.8626, 0.672, 0.1688], ["O", 0.771, 0.6009, 0.9918], ["N", 0.5622, 0.8413, 0.313], ["O", 0.1603, 0.137, 0.332], ["Dy", 0.2103, 0.7856, 0.5885], ["O", 0.1992, 0.4132, 0.4999], ["O", 0.5401, 0.7944, 0.5633], ["N", 0.1749, 0.8714, 0.3984], ["Ta", 0.2503, 0.0163, 0.4233], ["Dy", 0.9706, 0.9493, 0.1042], ["O", 0.4376, 0.0996, 0.101], ["Dy", 0.39, 0.4752, 0.5483], ["Ta", 0.7289, 0.9152, 0.2673], ["O", 0.0856, 0.8651, 0.7138], ["O", 0.509, 0.5691, 0.8583], ["O", 0.0974, 0.2855, 0.6971], ["O", 0.1965, 0.1076, 0.5636], ["Ta", 0.6526, 0.363, 0.5496], ["Dy", 0.7696, 0.0842, 0.5583], ["O", 0.7904, 0.7685, 0.3254], ["O", 0.9933, 0.6367, 0.028], ["Dy", 0.4307, 0.7299, 0.9628], ["Dy", 0.2128, 0.7819, 0.1777], ["Dy", 0.6266, 0.1774, 0.8034], ["O", 0.4968, 0.3056, 0.5666], ["Ta", 0.9029, 0.5693, 0.8866], ["O", 0.2429, 0.686, 0.0004], ["Dy", 0.6376, 0.4901, 0.0747], ["Dy", 0.3178, 0.1923, 0.705], ["O", 0.3289, 0.4373, 0.0168], ["Dy", 0.5949, 0.2086, 0.0972], ["O", 0.1467, 0.9139, 0.0376], ["N", 0.556, 0.3221, 0.928], ["Dy", 0.6389, 0.6621, 0.4053], ["O", 0.3208, 0.8486, 0.8363], ["O", 0.0445, 0.3627, 0.086], ["O", 0.9327, 0.1887, 0.5812], ["O", 0.9606, 0.4452, 0.6143], ["Ta", 0.4291, 0.4231, 0.8828], ["Dy", 0.1519, 0.4767, 0.689], ["O", 0.7912, 0.8524, 0.1092], ["O", 0.575, 0.5298, 0.5815], ["N", 0.8914, 0.403, 0.8653], ["O", 0.6369, 0.0139, 0.1565], ["O", 0.3507, 0.9303, 0.5566], ["Dy", 0.1184, 0.5, 0.3474], ["O", 0.4715, 0.5932, 0.1193], ["Dy", 0.7301, 0.9266, 0.9311], ["Dy", 0.1226, 0.7884, 0.8905], ["N", 0.7376, 0.2879, 0.6743], ["N", 0.3343, 0.3858, 0.7479], ["O", 0.8799, 0.9841, 0.2924], ["O", 0.0325, 0.689, 0.54], ["N", 0.7762, 0.7225, 0.5477], ["O", 0.7108, 0.272, 0.4228], ["O", 0.2184, 0.1743, 0.075], ["O", 0.0116, 0.3341, 0.3262], ["O", 0.2789, 0.6159, 0.623], ["Dy", 0.0852, 0.253, 0.487], ["O", 0.242, 0.3671, 0.2373], ["Dy", 0.969, 0.8404, 0.4032], ["Dy", 0.8818, 0.8402, 0.701], ["O", 0.932, 0.1745, 0.8248], ["Dy", 0.8891, 0.2538, 0.0051], ["N", 0.3832, 0.8641, 0.1072], ["Dy", 0.1526, 0.5184, 0.0256], ["O", 0.9232, 0.9563, 0.5554], ["O", 0.7556, 0.3305, 0.1307], ["O", 0.6773, 0.0053, 0.4101], ["Ta", 0.4723, 0.9644, 0.2003], ["O", 0.7515, 0.9964, 0.739], ["O", 0.0188, 0.7952, 0.2151], ["Ta", 0.8855, 0.5991, 0.5485], ["O", 0.4222, 0.5282, 0.3608], ["O", 0.7138, 0.5534, 0.2409], ["O", 0.2063, 0.093, 0.8175], ["N", 0.4056, 0.0219, 0.3504], ["O", 0.2218, 0.5886, 0.211], ["O", 0.4501, 0.093, 0.8166], ["N", 0.5899, 0.8112, 0.8488], ["Dy", 0.6379, 0.6641, 0.7189], ["O", 0.9229, 0.8819, 0.9016], ["O", 0.7625, 0.488, 0.4784], ["Dy", 0.302, 0.0281, 0.9722], ["O", 0.5064, 0.3675, 0.1854], ["O", 0.5598, 0.0429, 0.5935], ["Ta", 0.3843, 0.4764, 0.2071], ["O", 0.9875, 0.1421, 0.1304], ["O", 0.722, 0.1276, 0.9631], ["Ta", 0.1233, 0.2411, 0.1818], ["O", 0.0817, 0.5773, 0.8384]]}, "structure_after_r2scan": {"lattice_angstrom": [[11.211, -0.06, 0.163], [-0.06, 11.477, -0.015], [0.163, -0.015, 11.216]], "sites_fractional": [["Dy", 0.4698, 0.9206, 0.7356], ["O", 0.9801, 0.5373, 0.2363], ["N", 0.8239, 0.6313, 0.7402], ["Ta", 0.5191, 0.9286, 0.4682], ["Dy", 0.0416, 0.0543, 0.7184], ["Dy", 0.8385, 0.3973, 0.2924], ["Ta", 0.9217, 0.305, 0.7182], ["Dy", 0.8659, 0.671, 0.1549], ["O", 0.7766, 0.5911, 0.9886], ["N", 0.5635, 0.8375, 0.3117], ["O", 0.167, 0.133, 0.3363], ["Dy", 0.2038, 0.7735, 0.585], ["O", 0.2146, 0.4028, 0.5076], ["O", 0.5475, 0.7937, 0.5706], ["N", 0.1666, 0.8695, 0.4001], ["Ta", 0.2467, 0.0098, 0.4288], ["Dy", 0.9701, 0.953, 0.1047], ["O", 0.4389, 0.0953, 0.1047], ["Dy", 0.3986, 0.4698, 0.5505], ["Ta", 0.7278, 0.9092, 0.2631], ["O", 0.0703, 0.8528, 0.7036], ["O", 0.4961, 0.5736, 0.8508], ["O", 0.1069, 0.2767, 0.7011], ["O", 0.1965, 0.097, 0.5726], ["Ta", 0.6677, 0.3705, 0.5477], ["Dy", 0.7656, 0.0888, 0.5553], ["O", 0.7912, 0.7626, 0.3154], ["O", 0.9978, 0.6501, 0.0027], ["Dy", 0.4222, 0.7285, 0.9661], ["Dy", 0.2076, 0.7891, 0.1896], ["Dy", 0.616, 0.1904, 0.8021], ["O", 0.5146, 0.3098, 0.5713], ["Ta", 0.9093, 0.57, 0.8746], ["O", 0.2329, 0.6847, 0.0124], ["Dy", 0.6395, 0.487, 0.0772], ["Dy", 0.2986, 0.1908, 0.7196], ["O", 0.3129, 0.4509, 0.0248], ["Dy", 0.5894, 0.2132, 0.1007], ["O", 0.1467, 0.9132, 0.0416], ["N", 0.5477, 0.3307, 0.9345], ["Dy", 0.6459, 0.657, 0.4018], ["O", 0.3168, 0.8428, 0.8386], ["O", 0.0489, 0.3504, 0.0808], ["O", 0.9378, 0.1837, 0.5853], ["O", 0.9755, 0.437, 0.6106], ["Ta", 0.4191, 0.4292, 0.8922], ["Dy", 0.158, 0.4708, 0.6971], ["O", 0.7924, 0.8547, 0.1027], ["O", 0.591, 0.5333, 0.5709], ["N", 0.9189, 0.4059, 0.8636], ["O", 0.6412, 0.0114, 0.1513], ["O", 0.3476, 0.9144, 0.5573], ["Dy", 0.1181, 0.506, 0.3685], ["O", 0.4751, 0.5916, 0.1157], ["Dy", 0.7199, 0.9453, 0.9405], ["Dy", 0.122, 0.7877, 0.89], ["N", 0.7448, 0.2988, 0.6773], ["N", 0.336, 0.3827, 0.7557], ["O", 0.8794, 0.9778, 0.2944], ["O", 0.0386, 0.6544, 0.5009], ["N", 0.8, 0.7331, 0.5374], ["O", 0.7266, 0.2796, 0.421], ["O", 0.2232, 0.1733, 0.0832], ["O", 0.019, 0.3293, 0.3373], ["O", 0.2827, 0.6084, 0.6186], ["Dy", 0.0963, 0.2486, 0.4916], ["O", 0.2334, 0.3812, 0.2381], ["Dy", 0.9557, 0.8375, 0.4092], ["Dy", 0.8566, 0.8503, 0.7085], ["O", 0.9266, 0.175, 0.8259], ["Dy", 0.8942, 0.2541, 0.0036], ["N", 0.3817, 0.8654, 0.1082], ["Dy", 0.1334, 0.5266, 0.0799], ["O", 0.9115, 0.9591, 0.5621], ["O", 0.7559, 0.3314, 0.1266], ["O", 0.676, 0.0005, 0.4086], ["Ta", 0.4733, 0.9616, 0.2003], ["O", 0.7357, 0.0095, 0.7399], ["O", 0.0137, 0.7961, 0.2128], ["Ta", 0.8853, 0.6005, 0.5717], ["O", 0.4371, 0.5303, 0.3646], ["O", 0.7171, 0.5505, 0.2428], ["O", 0.1909, 0.0812, 0.8293], ["N", 0.4047, 0.0128, 0.3538], ["O", 0.2339, 0.6015, 0.2389], ["O", 0.4407, 0.0936, 0.8206], ["N", 0.5904, 0.8167, 0.8519], ["Dy", 0.6208, 0.6675, 0.7229], ["O", 0.9176, 0.9088, 0.8963], ["O", 0.7932, 0.4972, 0.4708], ["Dy", 0.2999, 0.0263, 0.9789], ["O", 0.4997, 0.3689, 0.1885], ["O", 0.5519, 0.0426, 0.5894], ["Ta", 0.3837, 0.483, 0.2135], ["O", 0.9839, 0.1438, 0.1384], ["O", 0.711, 0.141, 0.9595], ["Ta", 0.1212, 0.2408, 0.1872], ["O", 0.0659, 0.6124, 0.792]]}, "run_times": ["r²SCAN and HSE06 on the channel's crystal in our DFT code (8 atoms): 8 s on 16 vCPUs (Intel Xeon).", "melt, quench and vibrations of the glass with PET-MAD, 6 runs (98 atoms): 1,190 to 1,310 s each on 4 vCPUs (Intel Xeon).", "r²SCAN relaxation of the glass in our DFT code, 6 runs (98 atoms): 149 to 1,296 s each on 16 vCPUs (Intel Xeon).", "levels of the glass in our DFT code, once with HSE06 and twice with dielectric-dependent PBE0, 6 runs (98 atoms): 346 to 467 s each on 16 vCPUs (Intel Xeon).", "melt and quench of the insulator on the channel with PET-MAD, 10 runs (274 atoms): 552 to 1,794 s each on 16 vCPUs (AMD EPYC, Intel Xeon).", "r²SCAN relaxation of the stack in our DFT code, 10 runs (370 atoms): 168 to 828 s each on 16 vCPUs (Intel Xeon)."]}